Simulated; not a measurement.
{"formula": "Cr4GeC2S", "space_group": "P-6m2", "property": "electric field gradients and quadrupole couplings", "method": {"name": "r²SCAN", "program": "dft", "known_error": "In our tests on 74 crystals, none a known magnet or with a U, 83 quadrupole couplings lay typically 10% from the measured ones, but small ones can be far off, and in four salts with nearly degenerate d orbitals Fe's Mössbauer splittings were mostly 1.6 to 3 times too large."}, "notes": ["The gradients are for atoms at rest. Vzz is the tensor's principal value of largest size. A coupling is the size of eQVzz/h, for the isotope's tabulated quadrupole moment Q (Stone, IAEA, INDC(NDS)-0833, 2021). A site's number counts its element's sites in the structure's order.", "The gradients are those of the magnetic state, whose order, uneven filling of the orbitals or slight distortion can give a site a gradient or an asymmetry that the structure's symmetry forbids. Where it makes a site's atoms differ, the largest is given. An NQR line leaves out the hyperfine field of that order, which would split it.", "The remaining notes are on the crystal's structure and ground state.", "r²SCAN can give a metal moments that are too large, or that the real one lacks, and can choose the wrong order."], "caution": "Some of these results are doubtful; see the notes after them.", "structure": {"cell": {"a": 3.105, "c": 11.324}, "sites": [["Cr", "2g", 0, 0, 0.3551], ["Cr", "2h", "1/3", "2/3", 0.1767], ["Ge", "1a", 0, 0, 0], ["C", "2i", "2/3", "1/3", 0.2617], ["S", "1d", "1/3", "2/3", 0.5]], "relaxed_in": "r²SCAN", "starting_structure": "a calculated one from the Open Quantum Materials Database"}, "values": {"sites": {"Cr1": {"Vzz_1e21_V_per_m2": 0.62, "asymmetry": 0.0, "isotope": "53Cr", "quadrupole_coupling_size_MHz": 2.26, "highest_NQR_line_MHz": 1.13}, "Cr2": {"Vzz_1e21_V_per_m2": 0.33, "asymmetry": 0.0, "isotope": "53Cr", "quadrupole_coupling_size_MHz": 1.19, "highest_NQR_line_MHz": 0.594}, "Ge": {"Vzz_1e21_V_per_m2": -19.1, "asymmetry": 0.0, "isotope": "73Ge", "quadrupole_coupling_size_MHz": 90.6, "highest_NQR_line_MHz": 15.1}, "C": {"Vzz_1e21_V_per_m2": 0.18, "asymmetry": 0.0}, "S": {"Vzz_1e21_V_per_m2": 3.87, "asymmetry": 0.0, "Vzz_axis": "along c", "isotope": "33S", "quadrupole_coupling_size_MHz": 6.5, "highest_NQR_line_MHz": 3.25}}}, "ground_state": {"method": "r²SCAN", "program": "dft", "energy_above_hull_meV_per_atom": 11, "magnetic_order": "antiferromagnetic", "kind_of_order_is_decided_in_this_method": false}, "notes_on_the_results": {"notes": ["By Löwdin's projections, S's p orbital along the axis of Vzz holds 1.52 electrons, and the two across it 1.58 each on average. These counts move charge from anions to cations, so they compare only between sites with like neighbours, and to about 0.03 electron. In our tests an imbalance of under 0.2 electron followed the gradient poorly.", "At Cr1, Cr2, Ge and C, a coarser mesh of k-points may change the gradient by up to a quarter, or by 0.04 × 10²¹ V/m² where it is small.", "The remaining notes are on the crystal's structure and ground state.", "The magnetic order is undecided, since the lowest states are too close to rank with confidence."]}, "run_times": {"this_property": ["r²SCAN single point with electric field gradients, 2 runs (16 atoms, spin-polarised): 23 s (768 k-points) and 31 s (1,200 k-points) on 16 vCPUs (AMD EPYC).", "r²SCAN single point (16 atoms, 768 k-points, spin-polarised): 29 s on 16 vCPUs (AMD EPYC).", "Together these used 22 vCPU-minutes."]}}